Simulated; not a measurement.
{"property": "structure and energy of a dislocation's core", "host": "CdTe", "host_structure": "zinc-blende", "dislocation": "Lomer edge dislocation", "burgers_vector": "1/2⟨110⟩, 4.64 Å long", "line": "⟨110⟩", "glide_plane": "{001}", "form": "another bonding, which relaxed from the start '5/7 ring' (rings as seen along the line)", "series": "The Lomer edge dislocation by host and by form, and the dislocations of CdTe.", "cell": "A periodic cell of 280 atoms, 9.3 Å long along the line, has two straight dislocations of opposite sign. Each lies 23 Å from the nearest other, and the cell was strained to cancel its mean stress, except along the line. The two cores are chemically unlike, and can carry opposite charges, which shifts each one's electrostatic potential.", "method": "Plane-wave PAW DFT, at 0 K, with no vibrations or spin–orbit coupling. Every run has a cutoff of 330 eV (the middle of its fade, and below the program's default for many elements), with the DFT code's larger frozen core for Cd and Te, and Gaussian smearing of 0.01 eV. r²SCAN relaxed the structures, at its own lattice. The values in HSE06 and a dielectric-dependent r²SCAN hybrid (13.3% exact exchange, which is 1/ε∞ in r²SCAN) are single points on those. Each supercell's energy follows the DFT code's search for lower electronic states, magnetic ones included. Forces are under 0.005 eV/Å on a 1×1×2 k-mesh that is shifted by a quarter step. The final energies and bands are on Γ-centred meshes, of 1×1×6 in r²SCAN, and 1×1×4 in HSE06 and the dielectric-dependent r²SCAN hybrid.", "search": "Classical potentials, fitted to other crystals of this sort or to this one, relaxed 2848 starts from elasticity, some after heating. DFT relaxed 3 of their low or well-known forms. The learned potential PET-MAD then relaxed 320 random leaps from the lowest, and DFT relaxed 3 of its other forms. Only neutral, stoichiometric cells of this period were tried.", "definition": "Energies are for each Å of one dislocation, as the mean of the two. The excess is over the same atoms in the perfect crystal, and depends on this cell. The core's energy is that less the array's anisotropic elastic energy, such that a lone dipole of width d along x has 2 E_core + 2 K ln(d/b). So it depends on the choice of b as the core's radius. The excess volume is the cell's over the crystal's for the same atoms, at the crystal's length along the line. It includes the change that would cancel the relaxation's leftover stress, by linear elasticity. Forms are compared by the core's energy, with r²SCAN's elastic energies in every method.", "known_errors": "This kind of calculation missed its check against measurements. Only 4 of 11 HSE06 level depths were within a factor of 1.5 (median error 61%), and those of partials in CdTe, ZnSe and GaN, which charge each other in these cells, were 680–850% too deep. r²SCAN matched 9 of 11 imaged forms, no better than guessing, missing AlN's edge and GaN's mixed core. Two spacings in CdTe were 1% and 11% too wide. Energies and bond lengths are unchecked. For the lowest forms of 12 partials and Lomer dislocations, a cell with 1.8 times the atoms changed the core's energy by 0.005 eV/Å (2%) on average, and the array's HSE06 gap by 0.05 eV (5%). Split and metallic cores can change several times as much. In 19 random cases, twice as many leaps from another seed found a lower form twice, by up to 0.015 eV/Å (4%), and once missed the first search's, by 0.07 eV/Å (12%). In 58 tests of r²SCAN, PBEsol and RPBE on small cells, these settings gave forces within 0.5% of those at 600 eV with the default cores.", "doubts": ["Some of these results are doubtful; see the notes after them."], "excess_energy_eV_per_ang": {"r²SCAN": 0.686, "HSE06": 0.698, "dielectric-dependent r²SCAN hybrid": 0.716}, "in_r²SCAN": {"core_energy_eV_per_ang": 0.288, "elastic_energy_eV_per_ang": 0.398, "prefactor_K_eV_per_ang": 0.25, "excess_volume_ang3_per_ang": 2.8, "crystal": {"lattice_ang": {"a": 6.558}, "stiffness_GPa": {"C11": 52, "C12": 35, "C44": 20}}}, "forms": {"energy_over_r²SCAN's_lowest_form_eV_per_ang": {"another bonding, which relaxed from the start '5/7 ring' (rings as seen along the line)": {"r²SCAN": 0.0, "HSE06": 0.0, "dielectric-dependent r²SCAN hybrid": 0.0}, "another bonding, which relaxed from the start '6/8 ring' (rings as seen along the line)": {"r²SCAN": 0.06}}, "caution": "Some of these results are doubtful; see the notes after them.", "notes_on_the_results": {"caution": ["The forms' two cores ended from 23 to 28 Å apart along x. The elastic term makes up for that only roughly: one 60° core of Si differed by 0.06 eV/Å (18%) between 17 and 21 Å."]}}, "Kohn_Sham_levels": {"about": "In eV above the perfect crystal's valence edge, as the potential at the atoms farthest from the cores places it, and at the mesh's k-points. They include the shifts from the array's strain. Where has_gap is false, bands overlap or are partly filled. bands has up to four filled and four empty ones that reach into the gap (in a magnetic cell each is one spin's), each as its lowest and highest level, its filling, and at its end nearest mid-gap its shares within 2.3 bonds of the Te core and the Cd core (where an even spread gives 0.11).", "r²SCAN": {"crystal's_gap": 1.17, "highest_filled_level": 0.85, "lowest_empty_level": 0.94, "has_gap": true}, "HSE06": {"crystal's_gap": 1.52, "highest_filled_level": 0.89, "lowest_empty_level": 1.26, "has_gap": true, "bands": [[-0.09, 0.15, 1.0, 0.07, 0.09], [-0.09, 0.19, 1.0, 0.07, 0.09], [0.37, 0.47, 1.0, 0.0, 0.88], [0.86, 0.89, 1.0, 0.85, 0.0], [1.26, 1.7, 0.0, 0.2, 0.13]]}, "dielectric-dependent r²SCAN hybrid": {"crystal's_gap": 1.82, "highest_filled_level": 0.91, "lowest_empty_level": 1.54, "has_gap": true}}, "structure_in_r²SCAN": {"about": "z is along the line, and y normal to {001}. The atoms nearest to a core are given as element, x, y and z in Å from its middle, and Löwdin charge in e (less the cell's mean). Atoms count as bonded within 1.2 times the crystal's bond, and like ones that share no unlike neighbour within 1.22 times their covalent radii's sum and 1.4 bonds (1.5 if both lack a neighbour). A core is named after the element of most of its oddly bonded atoms.", "cell_ang": [[22.97, -23.28, -2.32], [22.97, 23.28, 2.31], [0.0, 0.0, 9.27]], "Te core": {"period_ang": 9.27, "in_9.27_ang_of_line": {"rings_of_3_4_5_or_7_atoms": {"5": 2, "7": 2}, "atoms_without_their_four_usual_neighbours": {"Te bonded to 3 Cd": 2, "Te bonded to 3 Cd and 1 Te": 2}}, "shortest_and_longest_bonds_ang": {"Cd–Te": [2.72, 3.03], "Te–Te": [2.84, 2.84]}, "least_and_greatest_bond_angle_deg": [89, 125], "least_and_greatest_Voronoi_volume_percent_over_the_crystal's": [-7.5, 16.4], "electron's_potential_energy_around_it_over_the_far_atoms'_eV": -0.02, "atoms": ["Te 1.42 1.87 0.01 -0.61", "Te -1.42 1.87 9.27 -0.61", "Te 1.74 1.69 4.65 -1.01", "Te -1.75 1.69 4.63 -1.01", "Cd 3.11 -0.51 0.00 1.06", "Cd -3.11 -0.51 0.00 1.06", "Te 2.64 -2.03 6.91 -1.06", "Te 2.64 -2.03 2.36 -1.06", "Te -2.65 -2.03 6.92 -1.06", "Te -2.65 -2.03 2.36 -1.06", "Cd 0.00 -3.50 6.94 1.06", "Cd 0.00 -3.50 2.34 1.06", "Cd 3.49 -0.40 4.64 1.07", "Cd -3.49 -0.40 4.64 1.07", "Cd 2.09 3.33 2.47 1.08", "Cd -2.09 3.33 6.80 1.08", "Cd 2.09 3.34 6.82 1.08", "Cd -2.10 3.34 2.46 1.08", "Te 0.00 5.18 6.93 -1.12", "Te 0.00 5.18 2.34 -1.12", "Te 0.00 -5.20 0.00 -1.05", "Te 0.00 -5.24 4.64 -1.06"]}, "Cd core": {"period_ang": 9.27, "in_9.27_ang_of_line": {"rings_of_3_4_5_or_7_atoms": {"5": 2, "7": 2}, "atoms_without_their_four_usual_neighbours": {"Cd bonded to 1 Cd and 3 Te": 2, "Cd bonded to 3 Te": 2}}, "shortest_and_longest_bonds_ang": {"Cd–Te": [2.72, 3.01], "Cd–Cd": [2.62, 2.62]}, "least_and_greatest_bond_angle_deg": [81, 142], "least_and_greatest_Voronoi_volume_percent_over_the_crystal's": [-7.0, 17.9], "electron's_potential_energy_around_it_over_the_far_atoms'_eV": 0.0, "atoms": ["Cd -1.31 -0.76 4.63 0.71", "Cd 1.31 -0.76 4.64 0.71", "Cd -2.27 -1.62 9.27 1.01", "Cd 2.27 -1.62 9.27 1.01", "Te -2.15 -2.67 6.77 -1.10", "Te -2.15 -2.67 2.50 -1.10", "Te 2.15 -2.67 6.77 -1.10", "Te 2.15 -2.67 2.50 -1.10", "Te -3.40 0.92 9.27 -1.09", "Te 3.40 0.92 9.27 -1.09", "Te -3.51 0.95 4.64 -1.09", "Te 3.51 0.95 4.63 -1.09", "Cd -2.72 2.46 6.93 1.07", "Cd -2.72 2.46 2.34 1.07", "Cd 2.72 2.46 2.34 1.07", "Cd 2.72 2.46 6.93 1.07", "Te 0.00 3.75 6.95 -1.05", "Te 0.00 3.75 2.32 -1.05", "Cd 0.00 -4.43 6.95 1.09", "Cd 0.00 -4.43 2.32 1.09"]}}, "notes_on_the_results": {"doubts": ["In r²SCAN this cell has little or no gap, so its energy and structure may depend on the few k-points along the line, and a hybrid's gap or moments there can be false.", "The 6/8 ring is seen by electron microscopy, 7.2 Å across (Sun et al., 2016), but in r²SCAN that start lost its shape, and the same two Cd columns ended 11% farther apart.", "So whatever happens over about 5 Å from a core may owe more to the cell than to a lone dislocation."]}, "run_times": ["r²SCAN relaxations of a clean dipole's atoms and cell, in the DFT code, 6 runs (280 atoms): 49 to 239 s each on one H200.", "r²SCAN single point of a clean dipole, with a search for lower electronic states, in the DFT code (280 atoms): 40 s on one H200.", "HSE06 single point of a clean dipole, with a search for lower electronic states, in the DFT code (280 atoms): 69 s on one H100.", "dielectric-dependent r²SCAN hybrid single point of a clean dipole, with a search for lower electronic states, in the DFT code (280 atoms): 95 s on one H100.", "a search for other forms of the cores, with the learned potential PET-MAD, 2 runs (280 atoms): 569 to 636 s each on 16 vCPUs (AMD EPYC).", "r²SCAN single point of the perfect supercell, with a search for lower electronic states, in the DFT code (280 atoms): 26 s on one H200.", "HSE06 single point of the perfect supercell, with a search for lower electronic states, in the DFT code (280 atoms): 43 s on one H200.", "dielectric-dependent r²SCAN hybrid single point of the perfect supercell, with a search for lower electronic states, in the DFT code (280 atoms): 62 s on one H200."]}